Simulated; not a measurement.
{"formula": "CaUNbO6", "space_group": "P-31c", "property": "relaxed structure and formation energy", "method": {"name": "r²SCAN+U (U = 1 eV on uranium)", "program": "dft", "known_error": "On oxides and halides of Ce and uranium in our tests, it missed measured formation enthalpies by 0.04 eV per atom on average."}, "notes": ["A learned potential took the relaxation's first steps, and DFT finished it. No distortion of lower symmetry was looked for, except any that an order of spins or orbitals brings, so the crystal may be unstable against one.", "The values with spin–orbit coupling rest on a further run, with no atom moved and the spins started along c. All the others leave it out.", "The hull is built from a list of measured and predicted phases of these elements, in the same method. Most of those were relaxed by a learned potential and then loosely by DFT, which in a few left the potential's cell as it was.", "The energies of the metals with a U, and of O₂, F₂ and Cl₂, each have a shift that is fitted to measured formation enthalpies.", "Our list of phases has no other structure of this formula, so none was compared.", "The moments on uranium are the spins alone, without the orbital moment, which opposes the spin and is usually as large or larger. The real moments on uranium, and their order, may be quite different, or they may vanish.", "Uranium has no stable isotope, so this crystal is radioactive.", "The formation energy isn't corrected for spin–orbit coupling.", "In our tests on UO₂, CeO₂ and CeF₃, the gap in r²SCAN+U was about 1 to 3 eV too narrow (against the measured gaps in Chen and Kaltsoyannis, J. Phys. Chem. C 126, 11426, 2022; Lukens et al., Chemical Science, 2023; and Itoh et al., Journal of Luminescence, 2009).", "With spin–orbit coupling a gap in r²SCAN+U is usually too narrow, so it needn't be nearer the real one than the gap without.", "r²SCAN+U can choose the wrong magnetic order, or give one to a crystal that really has none."], "caution": "Some of these results are doubtful; see the notes after them.", "values": {"formation_energy_eV_per_atom": -3.319, "energy_above_hull_meV_per_atom": 63, "band_gap_eV": 2.13, "gap_is_direct": true, "least_direct_gap_eV": 2.13, "density_g_per_cm3": 6.02, "volume_Å3_per_atom": 14.32, "magnetic_order": "ferromagnetic", "kind_of_order_is_decided_in_this_method": false, "net_moment_μB_per_formula_unit": 1.0, "band_gap_with_spin_orbit_eV": 1.97, "dimensions_of_bonding": 3, "is_polar": false, "nearest_neighbours_Å": {"Nb–O": 2.0, "U–O": 2.15, "Ca–O": 2.42}, "neighbours": {"Ca": "6 O at 2.42 Å [CaO₆ octahedron]", "U": "6 O at 2.15 Å [UO₆ octahedron, angles 75 to 98°]", "Nb": "6 O at 2.00 Å [NbO₆ octahedron, angles 82 to 94°]", "O": "1 Nb at 2.00 Å, 1 U at 2.15 Å and 1 Ca at 2.42 Å"}, "shortest_distances_of_other_pairs_Å": {"U–Nb": 3.22}, "lowest_mixture_of_other_formulas": [{"formula": "CaNb2O6", "space_group": "Pbcn", "share_of_atoms": 0.5, "formation_energy_eV_per_atom": -3.226, "structure_is_from": "the Materials Project"}, {"formula": "CaU3O8", "space_group": "Cmmm", "share_of_atoms": 0.333, "formation_energy_eV_per_atom": -3.587, "structure_is_by_analogy": true}, {"formula": "CaUO4", "space_group": "R-3m", "share_of_atoms": 0.167, "formation_energy_eV_per_atom": -3.438, "structure_is_from": "the Materials Project"}], "energy_above_that_mixture_meV_per_atom": 63}, "structure": {"cell": {"a": 5.57, "c": 9.591}, "sites": [["Ca", "2b", 0, 0, 0], ["U", "2c", "1/3", "2/3", 0.25], ["Nb", "2d", "2/3", "1/3", 0.25], ["O", "12i", 0.0206, 0.3729, 0.6394]], "relaxed_in": "r²SCAN+U (U = 1 eV on uranium)", "before_relaxation": {"source": "a calculated one from the Alexandria database", "space_group": "P-31c", "cell": {"a": 5.599, "c": 9.809}, "sites": [["Ca", "2b", 0, 0, 0], ["U", "2c", "1/3", "2/3", 0.25], ["Nb", "2d", "2/3", "1/3", 0.25], ["O", "12i", 0.017, 0.3708, 0.6399]]}}, "notes_on_the_results": {"notes": ["The lowest orders that were compared lie within 1 meV per magnetic atom of each other, so in this method the crystal would order only below about 10 K, if at all, unless other pairs of spins couple more strongly.", "Through its 6 O, Ca shares corners with 6 U and 6 Nb. Through its 6 O, U shares edges with 3 Nb, and corners with 6 Ca. Through its 6 O, Nb shares edges with 3 U, and corners with 6 Ca.", "The formation energy is relative to fcc Ca, uranium's fitted energy, bcc Nb and O₂'s fitted energy.", "The magnetic order is undecided, since the lowest states are too close to rank with confidence.", "Occupations of the f shells' natural orbitals, out of 1 for each spin, with U = 1 eV on uranium: U, majority 0.99, 0.26, 0.20 × 2, 0.09, 0.07 × 2 and minority 0.20, 0.15 × 2, 0.08, 0.07 × 2, 0.01. These 5f orbitals are found without spin–orbit coupling, which would mix them, so the real states are combinations of them.", "The electrons with a U may settle in several states, and this is the lowest that a search found in this cell.", "The band gap is direct, at a point near k = (0.33, 0, 0). Both edges of the gap belong to the majority spin. The valence bands are as high at M, to within 0.01 eV. Here k is in the reciprocal axes of the conventional cell."]}, "run_times": {"relaxation_and_ground_state": ["The learned potential PET-OMat, first guess at the structure, which DFT may not use (18 atoms): 10 s on 4 vCPUs (Intel Xeon).", "r²SCAN+U single point, 7 runs: from 8 s (18 atoms, 32 k-points, light settings) to 39 s (18 atoms, 48 k-points, spin-polarised) on 4 vCPUs (Intel Xeon), summing to 2.8 min.", "r²SCAN+U single point, 5 runs (spin-polarised): from 18 s to 38 s (both of those: 36 atoms, 16 k-points, light settings) on 16 vCPUs (Intel Xeon), summing to 2.3 min.", "r²SCAN+U search for the lowest filling of the orbitals, 2 runs (18 atoms, 12 k-points, spin-polarised, light settings): 13 to 25 s each on 4 vCPUs (Intel Xeon).", "r²SCAN+U relaxation (18 atoms, 48 k-points, spin-polarised, 5 steps): 42 s on 16 vCPUs (Intel Xeon).", "r²SCAN+U single point with band energies, 3 runs (18 atoms, 196 k-points, spin-polarised): from 27 s (bands at 20 k-points) to 29 s (bands at 53 k-points) on 16 vCPUs (Intel Xeon), summing to 83 s.", "r²SCAN+U single point with band energies (18 atoms, 32 k-points, bands at 14 k-points, spin-polarised): 29 s on 4 vCPUs (Intel Xeon).", "r²SCAN+U+SOC single point with band energies, 2 runs (18 atoms, 32 k-points): 1.9 min (bands at 14 k-points) and 9.3 min (with a search for the band edges over many further k-points) on 16 vCPUs (Intel Xeon).", "Together these used 4.5 vCPU-hours."]}}